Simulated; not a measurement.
{"step": "ScCp3* → Sc(cyclo[CCHCHCHCH])Cp2* + H*", "covered_by": "C2H5*, 7 in the cell, or 3.4 a nm²", "abbreviations": {"Cp": "cyclopentadienyl, C5H5"}, "face": "Al₃Sc(111)", "about": "Part of a network of reactions for the thermal atomic layer deposition of Al3Sc on itself. The slab was cut from the crystal at rev-vdW-DF2's lattice (a = 4.094 Å), and is 7.3 Å thick, with its lowest 50% of atoms held and Al and Sc outermost. In rev-vdW-DF2 it had the lowest surface energy of 9 endings of 5 low-index faces that aren't polar, each in its smallest cell, at chemical potentials midway between those of the film's equilibria with its two neighbouring solids. In rev-vdW-DF2's tests of this slab with Cl, CO and an adatom, a finer k-mesh than the energies' moved an energy of adsorption by up to 0.03 eV (2.3%), a wider cell (where the site was the same) by 0.04 eV (2.8%), and more held layers by 0.11 eV (7.6%), where the percentages are of those energies' mean size.", "method": "Plane-wave PAW DFT in our DFT code. rev-vdW-DF2 made the structures and vibrations, from starts that learned potentials proposed, and r²SCAN+rVV10, optB88-vdW and RPBE are single points on those structures. optB88-vdW is close kin to rev-vdW-DF2, so their agreement shows little. RPBE has no dispersion, so it binds large fragments too weakly, to the slab and to each other. A star marks what is adsorbed. Energies are electronic, with no zero-point energy unless they say so. PET-MAD ran with D3 dispersion. The slab is Al84Sc28, with its lowest 56 atoms held, in a cell of 2.03 nm² by 27.5 Å, with a dipole correction. Its k-mesh is 2×2 shifted for structures and 2×2 shifted for energies, which are extrapolated from a Gaussian smearing of 0.2 eV. Each energy had a search for lower electronic states. rev-vdW-DF2's also tested for a magnet, and the other methods have spin only where it found one. In a bond or a structure the slab's atoms are marked (s) and the layer's (l), and z is from the slab's highest atom under the layer alone. Atoms count as bonded within 1.22 times the sum of their covalent radii plus 0.1 Å, and hollows of different stacking aren't told apart. Wavenumbers are with the slab held still, so by the reduced mass the stretch of a bond to one of its atoms is too low, by up to about half where that atom is much the lighter. The layer is held still too, so the stretch of a heavy atom's bond to one of its light atoms can be several times too low. The layer's copies are spectators, and whatever the equation names is added to them. Every structure has that same count, which stay whole on the slab but are arranged anew, and its energy is taken against the layer alone, as its own search arranged it, which needn't be the lowest way. What is added can squeeze the spectators into the rest of a small cell, which can cost more than on a wide face at this coverage. Only a metal atom that is added, bare or in a complex, may bond to spectators, and not if one of its ligands is their like. Any other bond to one counts as another species, and so as another step. Whether such a layer would form, or last at a process's temperature, isn't tested here. Each reactant and product is at its lowest found, in a cell of its own with the whole layer. But ScCp3* was sought by landing the free molecule, so a lower form may lie behind a barrier. A path may pass through such a form, and the values still count from the given one.", "the_layer_alone_in_rev-vdW-DF2": {"copies_by_their_bonds": {"C to 1 Al and 1 Sc; H to 1 Sc": 4, "C to 1 Al and 1 Sc; C to 1 Sc": 3}}, "search": "The learned potential PET-MAD began 18 scans and 40 guesses with the bonds half made, tried tops in 80 further arrangements of the spectators, and refined the lowest. DFT tried 3 of its lowest paths, and a lower one may exist. Moves between sites, of the spectators too, are taken to be faster than the step.", "known_errors": ["Against 15 barriers of small molecules on Ru, Rh, Ir and NiAl, derived from measurements (three are those of functionals that match molecular beams, one of them RPBE), the mean absolute error was 0.41 eV (46% of the mean size) in rev-vdW-DF2, 0.50 (55%) in r²SCAN+rVV10, 0.35 (39%) in optB88-vdW and 0.16 (18%) in RPBE. On average rev-vdW-DF2 put the 7 from the gas 0.56 eV (77%) too low, the 5 splittings on the surface 0.29 eV (31%) too low and the 3 recombinations 0.28 eV (22%) too high. In rev-vdW-DF2, 29 differences between them of over 0.2 eV (0.87 on average) were 58% off, and 86% had the right sign. So rev-vdW-DF2 missed our pass mark (0.2 eV and 25%, with differences under 50% off and 85% right in sign). RPBE met it. Trends between faces are barely tested. No measured case had a halogen, a precursor or a large ligand, or was on Mo or a silicide.", "In all 26 whole reactions that were checked against tabulated enthalpies (of metal halides, carbonyls and RuO₄), all four methods put the way from the gaseous precursor to the film too far uphill, by a mean 1.6 to 1.9 eV a molecule (47% to 57% of the mean size). Their spread doesn't show this error, and how it's shared among the steps is unknown.", "That check is of clean faces. Among spectators only two values were checked, water's binding among O on Ru and CO's barrier to burning among O on Rh (with 0.44 of a layer, against the measured 0.5), and the mean absolute error was 0.18 eV (20% of the mean size) in rev-vdW-DF2, 0.33 (37%) in r²SCAN+rVV10, 0.18 (21%) in optB88-vdW and 0.27 (30%) in RPBE. These are too few for a pass.", "A lower arrangement may exist. A fragment that is no step's reactant has seldom had such a start.", "Of 161 random states and tops on covered faces, a search twice as long from another seed found one lower by over 0.1 eV for 29 (18%), by 1.12 eV at most, and only a higher one for 25. It found one for 1 of the 2 that had none.", "In 14 random cases with no spin in the narrower cells, VASP's r²SCAN+rVV10 gave the saddles' heights over their two ends within 0.008 eV of this program's on average (1.0% of their mean size), and 0.04 eV at worst."], "outcome": "The top is a saddle that was converged on DFT's forces, with a negative curvature along its mode. DFT relaxations from its two sides gave the structures before and after it. Those could stop at 0.05 eV/Å, so either may be a shelf and no true minimum.", "top_above_the_reactants_eV": {"covered": {"rev-vdW-DF2": 0.95, "r²SCAN+rVV10": 0.93, "optB88-vdW": 1.02, "RPBE": 1.32, "range": "0.39 eV, 37% of their mean size (0.09 eV without RPBE)"}, "clean": {"r²SCAN+rVV10": 1.09, "optB88-vdW": 1.02, "RPBE": 1.16}}, "top_above_the_free_molecule_eV": {"covered": {"rev-vdW-DF2": 0.06, "r²SCAN+rVV10": 0.14, "optB88-vdW": -0.12, "RPBE": 2.13, "range": "2.25 eV, 367% of their mean size (0.26 eV without RPBE)", "signs": "differ"}, "clean": {"r²SCAN+rVV10": -0.38, "optB88-vdW": -0.49, "RPBE": 0.93}}, "rise_of_the_top_from_the_clean_face_eV": {"r²SCAN+rVV10": 0.53, "optB88-vdW": 0.37, "RPBE": 1.19, "signs": "agree"}, "rates": {"about": "By transition-state theory, at kT/h over the highest in free energy of the top and the two sides, with no tunnelling, diffusion or count of equivalent paths. Where two fragments meet, a constant is per site, and is to be multiplied by both coverages. The adsorbate's atoms vibrate harmonically on a rigid slab, with imaginary modes and those under 50 cm⁻¹ raised to that, which understates the entropy of what is loosely bound. They leave out the layer's own vibrations and the entropy of its arrangements. The products apart have no energy here, so no rise to them is counted.", "°C": [200, 300, 400], "forward": {"rev-vdW-DF2_zero_point_change_to_the_top_eV": -0.18, "rev-vdW-DF2_prefactor_over_the_top_at_300_°C_per_s": "5.1e+12", "log10_rate_constant_per_s": {"rev-vdW-DF2": [4.4, 5.9, 7.0], "r²SCAN+rVV10": [4.6, 6.1, 7.1], "optB88-vdW": [3.7, 5.3, 6.4], "RPBE": [0.4, 2.6, 4.2], "range": [4.2, 3.5, 2.9], "range_without_RPBE": [0.9, 0.8, 0.7]}}, "from_the_gas": {"about": "Of an ideal gas that is trapped at every collision, and then either leaves or takes this step, on 15 sites a nm². It assumes a free way to where the path begins, which may be a ready hole in the layer, so the real chance may be orders of magnitude lower.", "collisions_per_site_and_s_at_10_Pa": [5200.0, 4700.0, 4400.0], "log10_chance_per_collision_if_the_way_in_is_free": {"rev-vdW-DF2": [-4.4, -4.4, -4.4], "r²SCAN+rVV10": [-5.3, -5.1, -5.0], "optB88-vdW": [-2.5, -2.9, -3.1], "RPBE": [-26.4, -22.6, -19.9], "range": [23.9, 19.7, 16.8], "range_without_RPBE": [2.8, 2.2, 1.9]}}}, "in_rev-vdW-DF2": {"apart": {"ScCp3*": "C to 1 Sc (×5)"}, "along_the_path": {"before": {"eV_against_the_top_on_the_structures_mesh": -0.75, "parting_C20–H21_Å": 1.09, "bonded": "C to 1 Sc (×5)"}, "top": {"eV_against_the_top_on_the_structures_mesh": 0.0, "parting_C20–H21_Å": 1.64, "bonded": "C to 1 Sc (×5); H to 1 Al and 1 Sc"}, "after": {"eV_against_the_top_on_the_structures_mesh": -0.4, "parting_C20–H21_Å": 2.95, "bonded": "C to 1 Sc (×5); H to 2 Al and 1 Sc"}}, "at_the_top": {"bonds_to_the_slab_Å": {"C12–Sc(s)": [2.45], "C14–Sc(s)": [2.54], "C16–Sc(s)": [2.54], "C18–Sc(s)": [2.44], "C20–Sc(s)": [2.44], "H21–Al(s)": [1.85], "H21–Sc(s)": [2.07]}, "own_bonds_Å": {"Sc1–C2": 2.49, "Sc1–C4": 2.49, "C2–C4": 1.42, "Sc1–C6": 2.49, "C4–C6": 1.42, "Sc1–C8": 2.47, "C6–C8": 1.42, "Sc1–C10": 2.47, "C2–C10": 1.42, "C8–C10": 1.42, "C12–C14": 1.42, "C14–C16": 1.42, "C16–C18": 1.42, "Sc1–C20": 2.24, "C12–C20": 1.46, "C18–C20": 1.45, "Sc1–C22": 2.49, "Sc1–C24": 2.48, "C22–C24": 1.42, "Sc1–C26": 2.47, "C24–C26": 1.42, "Sc1–C28": 2.45, "C26–C28": 1.42, "Sc1–C30": 2.46, "C22–C30": 1.42, "C28–C30": 1.42}, "bader_charge_e": -1.05, "bader_charges_e": {"Sc1": 1.71, "C2": -0.13, "C4": -0.17, "C6": -0.14, "C8": -0.15, "C10": -0.16, "C12": -0.25, "C14": -0.15, "C16": -0.17, "C18": -0.19, "C20": -0.46, "C22": -0.13, "C24": -0.16, "C26": -0.16, "C28": -0.15, "C30": -0.16}, "work_function_eV": {"the_layer_alone": 3.45, "with_it": 3.21}, "wavenumbers_cm-1": "755i 28 37 47 61 72 73 82 96 99 139 158 188 216 234 252 255 292 297 321 401 436 580 603 607 608 611 670 694 737 761 764 768 771 771 780 787 795 814 821 833 834 834 835 841 868 873 876 880 975 1005 1007 1008 1010 1013 1035 1052 1052 1054 1055 1079 1087 1123 1125 1132 1247 1249 1251 1318 1351 1355 1361 1363 1370 1391 1425 1427 1428 1428 3087 3088 3101 3115 3116 3118 3119 3129 3131 3134 3138 3143 3149 3150", "to_the_nearest_spectators_Å": ["H31–H(l) 2.17", "H19–H(l) 2.19", "H13–H(l) 2.24"], "structure_Å": "Sc1 0.00 0.00 4.71; C2 -0.53 -1.01 6.92; H3 0.19 -0.91 7.73; C4 -1.58 -0.10 6.63; H5 -1.81 0.81 7.18; C6 -2.28 -0.59 5.50; H7 -3.13 -0.11 5.02; C8 -1.66 -1.79 5.08; H9 -1.95 -2.40 4.23; C10 -0.57 -2.05 5.96; H11 0.11 -2.90 5.91; C12 -1.01 1.86 2.83; H13 -0.15 2.52 2.94; C14 -2.35 2.31 2.69; H15 -2.70 3.34 2.76; C16 -3.17 1.18 2.48; H17 -4.26 1.19 2.40; C18 -2.34 0.03 2.48; H19 -2.70 -1.00 2.43; C20 -0.96 0.40 2.72; H21 -0.15 0.01 1.36; C22 2.27 -0.22 5.70; H23 2.44 -0.96 6.48; C24 1.87 1.12 5.90; H25 1.69 1.61 6.86; C26 1.76 1.73 4.62; H27 1.48 2.77 4.44; C28 2.07 0.76 3.63; H29 2.05 0.91 2.55; C30 2.38 -0.45 4.31; H31 2.65 -1.39 3.84; Sc(s) -1.57 1.26 0.52; Al(s) 0.68 -0.42 -0.24; H(l) 3.54 -1.59 1.87; H(l) -4.74 -1.74 2.24; H(l) 1.46 3.80 2.06"}}, "notes": ["In RPBE the reactant lies above the free molecule at this structure, so barriers and rates from that state mean little there."], "doubts": ["The barrier to getting through the layer from the gas has no estimate here, and may be what limits this step."], "notes_on_the_results": {"doubts": ["The top, with the layer, moves an atom of the slab by about 0.84 Å, so it doesn't simply lie on the face as that was cut."]}, "run_times": ["a search for a fragment's layers with the learned potential PET-MAD (287 atoms): 15,660 s on 16 vCPUs (Intel Xeon).", "anneals by molecular dynamics, and relaxations with a learned potential, and not DFT (161 atoms): 42 s on one shared H100.", "relaxations with a learned potential, and not DFT (161 atoms): 2 s on one shared H100.", "rev-vdW-DF2 relaxation of a slab in our DFT code, 5 runs (161 atoms): 114 to 1,270 s each on 16 vCPUs (AMD EPYC, Intel Xeon).", "rev-vdW-DF2 single point on a slab in our DFT code, with a search for lower electronic states, 4 runs (161 to 192 atoms): 58 to 582 s each on 16 vCPUs (AMD EPYC, Intel Xeon).", "a search for a fragment's poses with the learned potential PET-MAD (143 atoms): 1,975 s on 16 vCPUs (AMD EPYC).", "a search for a step's saddles with the learned potential PET-MAD, 2 runs (143 to 192 atoms): 3,214 to 4,024 s each on 16 vCPUs (AMD EPYC, Intel Xeon).", "a search for a fragment's poses among spectators with the learned potential PET-MAD (192 atoms): 1,229 s on 16 vCPUs (Intel Xeon).", "rev-vdW-DF2 search for a saddle and its ends in our DFT code, with the learned potential PET-MAD choosing the steps (192 atoms): 1,879 s on 16 vCPUs (AMD EPYC).", "r²SCAN+rVV10 single point on a slab in our DFT code, with a search for lower electronic states, 2 runs (161 to 192 atoms): 134 to 395 s each on 16 vCPUs (AMD EPYC, Intel Xeon).", "optB88-vdW single point on a slab in our DFT code, with a search for lower electronic states, 2 runs (161 to 192 atoms): 53 to 80 s each on 16 vCPUs (AMD EPYC, Intel Xeon).", "RPBE single point on a slab in our DFT code, with a search for lower electronic states, 2 runs (161 to 192 atoms): 29 to 54 s each on 16 vCPUs (AMD EPYC, Intel Xeon).", "rev-vdW-DF2 force constants of an adsorbate by finite differences in our DFT code, 6 runs (192 atoms): 703 to 1,928 s each on 16 vCPUs (AMD EPYC, Intel Xeon)."]}